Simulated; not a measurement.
{"formula": "BaAlF5", "space_group": "P2_12_12_1", "property": "Seebeck coefficient against doping and temperature", "of": {"carriers": "electrons"}, "method": {"name": "Boltzmann equation at a constant relaxation time, on r²SCAN's bands with spin–orbit coupling", "program": "The DFT code and BoltzTraP2 26.3.1", "known_error": "In our only tests with gaps over 1 eV in r²SCAN, on three oxides and TiCoSb, whose gaps reach 2.2 eV, it fell short of all 14 measured coefficients, typically by a third. Our checks add no k-points between the lines that a note describes, so a value can occasionally be off by several times what they show, above all where many bands cross near an edge, as in a supercell."}, "notes": ["Each mass is that of one parabolic band with as many electrons and the same conductivity or Seebeck coefficient.", "The values without an axis are for grains of all orientations side by side.", "While one sign of carrier conducts, the coefficient depends on how the relaxation time changes with energy, and not on its length. The second set of values has scattering in proportion to the density of states, which in doped crystals missed measurements by more, nearly always falling short, and sometimes had the wrong sign.", "The highest power factor is sought among the dopings of 10¹⁷ to 10²¹ per cm³ that give the coefficient the carriers' own sign, and leave the Fermi level within 0.5 eV of the gap.", "Doping only moves the Fermi level in the static crystal's bands, which is crude at 10²¹ per cm³. Phonon drag and polarons are left out, and whether the crystal can be so doped or so heated isn't calculated.", "The remaining notes are on the crystal's structure and ground state.", "The gap of a halide in r²SCAN is typically 25 to 35% too narrow, by our tests."], "caution": "Some of these results are doubtful; see the notes after them.", "values": {"net_doping_per_cm3": [1e+18, 1e+19, 1e+20, 1e+21], "seebeck_coefficient_microvolt_per_K": {"300 K": [-404, -213, -68, null], "600 K": [-494, -298, -124, null], "900 K": [-547, -350, -166, null]}, "seebeck_coefficient_with_scattering_by_density_of_states_microvolt_per_K": {"300 K": [-359, -172, -44, null], "600 K": [-447, -253, -88, null], "900 K": [-498, -302, -122, null]}, "seebeck_coefficient_by_axis_microvolt_per_K": {"a": {"300 K": [-404, -213, -68, null], "600 K": [-494, -298, -124, null], "900 K": [-547, -350, -166, null]}, "b": {"300 K": [-404, -213, -68, null], "600 K": [-493, -298, -123, null], "900 K": [-547, -350, -166, null]}, "c": {"300 K": [-404, -213, -68, null], "600 K": [-494, -298, -125, null], "900 K": [-547, -350, -166, null]}}, "conductivity_over_relaxation_time_1e18_per_ohm_m_s": {"300 K": [0.056, 0.56, 5.4, null], "600 K": [0.055, 0.54, 5.3, null], "900 K": [0.053, 0.53, 5.2, null]}, "conductivity_over_relaxation_time_by_axis_1e18_per_ohm_m_s": {"a": {"300 K": [0.058, 0.57, 5.6, null], "600 K": [0.056, 0.56, 5.5, null], "900 K": [0.055, 0.55, 5.3, null]}, "b": {"300 K": [0.056, 0.55, 5.3, null], "600 K": [0.054, 0.54, 5.2, null], "900 K": [0.053, 0.52, 5.1, null]}, "c": {"300 K": [0.054, 0.54, 5.2, null], "600 K": [0.053, 0.53, 5.2, null], "900 K": [0.052, 0.52, 5.0, null]}}, "fermi_level_above_the_conduction_band_bottom_eV": {"300 K": [-0.05, 0.01, 0.15, null], "600 K": [-0.17, -0.04, 0.14, null], "900 K": [-0.3, -0.12, 0.11, null]}, "conductivity_mass_in_electron_masses": {"300 K": [0.5, 0.51, 0.52, null], "600 K": [0.52, 0.52, 0.53, null], "900 K": [0.53, 0.53, 0.55, null]}, "seebeck_mass_in_electron_masses": {"300 K": [0.5, 0.5, 0.5, null], "600 K": [0.5, 0.5, 0.51, null], "900 K": [0.5, 0.51, 0.51, null]}, "highest_power_factor_over_relaxation_time_1e10_W_per_m_K2_s": {"300 K": 2.9, "600 K": 8.2, "900 K": 14}, "doping_at_that_power_factor_per_cm3": {"300 K": 3e+19, "600 K": 9e+19, "900 K": 1e+20}, "seebeck_coefficient_at_that_power_factor_microvolt_per_K": {"300 K": -132, "600 K": -134, "900 K": -139}, "gap_of_these_bands_eV": 8.7}, "structure": {"cell": {"a": 4.873, "b": 5.625, "c": 13.695}, "sites": [["Ba", "4a", 0.2272, 0.1592, 0.3422], ["Al", "4a", 0.1787, 0.1492, 0.0841], ["F", "4a", 0.0269, 0.8444, 0.4988], ["F", "4a", 0.0495, 0.8999, 0.0197], ["F", "4a", 0.1074, 0.6492, 0.3318], ["F", "4a", 0.15, 0.0484, 0.667], ["F", "4a", 0.2008, 0.5954, 0.6483]], "relaxed_in": "r²SCAN", "starting_structure": "a measured one from the Crystallography Open Database"}, "ground_state": {"method": "r²SCAN", "program": "dft", "energy_above_hull_meV_per_atom": 0, "magnetic_order": "none"}, "notes_on_the_results": {"notes": ["The bands have a gap of 8.70 eV, against a gap of 8.69 eV without spin–orbit coupling.", "The sums count the calculated bands' states within 1.2 eV of the band edges, with BoltzTraP2's limit on the Fermi function's argument (fd._FD_XMAX) set to 60. For the second set, our script finds the mean squared velocity at each energy in bins of 0.005 meV, on up to eight randomly shifted k-meshes.", "BoltzTraP2 interpolated the bands from 360 k-points that symmetry leaves distinct, and misses further points near the edges by about 1 meV. The crystal's lattice planes lie up to 13.7 Å apart, so each k-point near a band edge was put on a line of 16 across the zone, at right angles to those planes. As a check, the sums were repeated with lines of half as many, and with a Fourier series that is smoother from one line to the next, each time with other random shifts. That changes the given tables of Seebeck coefficients and conductivities by 2% or less, with a coefficient's size taken as at least 86 μV/K and at most 500.", "A null Seebeck coefficient at one doping is where the Fermi level would lie over 0.5 eV beyond the gap, which wasn't calculated."]}, "run_times": {"this_property": ["r²SCAN+SOC single point with band energies, 5 runs (28 atoms, 24 k-points): from 71 s (bands at 27 k-points) to 8.3 min (bands at 139 k-points) on 16 vCPUs, summing to 17 min.", "BoltzTraP2, band interpolation and Boltzmann transport, 3 runs (28 atoms, 66 bands): from 68 s (194 irreducible k-points) to 1.7 min (360 irreducible k-points) on 4 vCPUs (Intel Xeon), summing to 4.0 min.", "Together these used 4.7 vCPU-hours."]}}